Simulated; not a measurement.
{"formula": "Ni2CoTeO6", "space_group": "R3", "property": "phonon spectrum", "method": {"name": "harmonic phonons by finite displacements in r²SCAN+U", "program": "The DFT code for the forces and phonopy 4.13 for the interpolation, with our own scripts for the force constants and sums", "known_error": "In our tests of r²SCAN on magnetic insulators, mostly with a U, the highest optical frequency at Γ, without any longitudinal shift, was typically 1% from the measured one and at worst 35% (17 crystals), and the entropy, which lacks the spins' part, up to 22% too low (4)."}, "notes": ["The force constants are from frozen waves at 4 distinct wavevectors, on a superlattice that is at least 10 Å across.", "The LO–TO splitting is from Born charges and ε∞ found by perturbation theory with PBEsol+U, on the crystal as relaxed in PBEsol+U, with a U of 3.32 eV on Co and 6.2 eV on Ni, so the longitudinal modes and the highest frequency are less sure than the rest.", "The optical frequencies at Γ are without the shift of the longitudinal modes.", "The sums over the modes are given whether or not the crystal survives to each temperature, and leave out anharmonicity, thermal expansion and the spins' part.", "An instability between the calculated wavevectors could be missed, as could a weak one to a uniform strain.", "The Debye temperature is that of a Debye spectrum with the same mean frequency, and can lie far from the usual one, which rests on the sound waves.", "The dispersion's lines are in the reciprocal axes of the conventional cell, and run from Γ up to the wave that doubles the primitive cell. A point with * is interpolated, which is least sure for the lowest branches, and can make a real mode imaginary. At ζ = 0 the longitudinal modes have their shift for that direction.", "Wavevectors q are in the reciprocal axes of the conventional cell.", "The values leave out spin–orbit coupling.", "The remaining notes are on the crystal's structure and ground state.", "In our tests on oxides, the gap in r²SCAN with a U missed measured ones by 0.5 eV on average, and was about as often too wide as too narrow.", "r²SCAN+U can choose the wrong magnetic order, or give one to a crystal that really has none."], "values": {"has_imaginary_modes": false, "highest_frequency_cm-1": 700, "optical_frequencies_at_gamma_cm-1": [156, 197, 215, 215, 219, 219, 265, 270, 270, 305, 305, 350, 350, 366, 407, 440, 440, 441, 497, 497, 531, 572, 572, 626, 644, 644, 674], "highest_longitudinal_frequency_at_gamma_cm-1": 688, "frequencies_at_zone_boundary_cm-1": {"q = (0, 0, 3/2)": [101, 101, 149, 149, 158, 178, 188, 240, 240, 260, 276, 276, 322, 322, 348, 348, 363, 404, 439, 439, 494, 494, 499, 558, 597, 597, 627, 627, 669, 700], "q = (0, 1/2, 1)": [111, 129, 150, 158, 165, 168, 191, 213, 222, 232, 271, 281, 308, 318, 353, 364, 374, 378, 434, 464, 478, 492, 505, 564, 585, 624, 627, 639, 668, 676], "q = (1/2, 0, 1/2)": [112, 115, 129, 150, 173, 179, 207, 219, 235, 254, 262, 280, 290, 304, 348, 360, 376, 399, 422, 460, 466, 490, 503, 579, 585, 599, 614, 651, 674, 685]}, "dispersion_cm-1": {"(ζ, 0, 0)": {"ζ = 0": [0, 0, 0, 156, 197, 215, 216, 219, 222, 265, 270, 271, 305, 310, 350, 358, 366, 407, 440, 441, 466, 497, 531, 554, 572, 588, 626, 644, 674, 688], "ζ = 3/4*": [99, 106, 149, 157, 169, 175, 196, 209, 230, 260, 270, 283, 308, 317, 345, 362, 367, 393, 439, 455, 472, 496, 510, 556, 591, 599, 627, 640, 671, 688], "ζ = 3/2": [111, 129, 150, 158, 165, 168, 191, 213, 222, 232, 271, 281, 308, 318, 353, 364, 374, 378, 434, 464, 478, 492, 505, 564, 585, 624, 627, 639, 668, 676]}, "(ζ, ζ, 0)": {"ζ = 0": [0, 0, 0, 156, 197, 215, 216, 219, 222, 265, 270, 271, 305, 310, 350, 358, 366, 407, 440, 441, 466, 497, 531, 554, 572, 588, 626, 644, 674, 688], "ζ = 1/3*": [121, 129, 144, 148, 163, 176, 177, 214, 237, 251, 266, 276, 299, 311, 353, 364, 371, 394, 424, 465, 471, 490, 499, 570, 590, 612, 618, 652, 672, 675], "ζ = 1/2": [111, 129, 150, 158, 165, 168, 191, 213, 222, 232, 271, 281, 308, 318, 353, 364, 374, 378, 434, 464, 478, 492, 505, 564, 585, 624, 627, 639, 668, 676]}, "(0, 0, ζ)": {"ζ = 0": [0, 0, 0, 161, 207, 215, 215, 219, 219, 270, 270, 299, 305, 305, 350, 350, 376, 408, 440, 440, 482, 497, 497, 561, 572, 572, 644, 644, 672, 685], "ζ = 3/4*": [63, 63, 113, 163, 179, 180, 198, 233, 235, 272, 279, 283, 309, 315, 343, 357, 370, 406, 440, 440, 491, 495, 497, 559, 582, 582, 636, 639, 670, 694], "ζ = 3/2": [101, 101, 149, 149, 158, 178, 188, 240, 240, 260, 276, 276, 322, 322, 348, 348, 363, 404, 439, 439, 494, 494, 499, 558, 597, 597, 627, 627, 669, 700]}}, "density_of_states": {"bin_width_cm-1": 40, "percent_of_modes": [0, 1, 4, 8, 10, 7, 8, 8, 4, 9, 3, 7, 7, 1, 7, 6, 7, 2]}, "mean_frequency_cm-1": 371, "mean_frequency_by_element_cm-1": {"Ni": 229, "Co": 199, "Te": 256, "O": 466}, "debye_temperature_of_the_mean_frequency_K": 711, "widest_gap_cm-1": 19, "branch_groups": [{"branches": 14, "range_cm-1": [0, 323], "kinetic_energy_percent": {"Ni": 40, "O": 24, "Co": 20, "Te": 16}}, {"branches": 4, "range_cm-1": [342, 408], "kinetic_energy_percent": {"O": 86}}, {"branches": 5, "range_cm-1": [417, 531], "kinetic_energy_percent": {"O": 91}}, {"branches": 5, "range_cm-1": [550, 655], "kinetic_energy_percent": {"O": 95}}, {"branches": 2, "range_cm-1": [668, 700], "kinetic_energy_percent": {"O": 94}}], "zero_point_energy_meV_per_atom": 68.9, "vibrational_free_energy_meV_per_atom": {"50 K": 69, "100 K": 68, "200 K": 60, "298 K": 46, "600 K": -34, "1000 K": -195}, "vibrational_entropy_J_per_K_mol_atoms": {"50 K": 0.7, "100 K": 3.5, "200 K": 10.8, "298 K": 17.5, "600 K": 32.4, "1000 K": 44.5}, "isochoric_heat_capacity_J_per_K_mol_atoms": {"50 K": 1.9, "100 K": 6.7, "200 K": 14.6, "298 K": 18.8, "600 K": 23.1, "1000 K": 24.2}, "isochoric_specific_heat_at_298_K_J_per_g_K": 0.471, "mean_on_site_force_constant_N_per_m": {"Ni": 208, "Co": 160, "Te": 693, "O": 225}, "rms_displacement_along_one_axis_at_298_K_Å": {"Ni": 0.065, "Co": 0.071, "Te": 0.052, "O": 0.071}, "rms_displacement_along_one_axis_at_0_K_Å": {"Ni": 0.038, "Co": 0.041, "Te": 0.027, "O": 0.052}, "rms_displacement_by_axis_at_298_K_Å": {"Ni": {"c": 0.069, "perpendicular to c": 0.063}, "Co": {"c": 0.079, "perpendicular to c": 0.066}, "Te": {"c": 0.054, "perpendicular to c": 0.051}, "O": {"c": 0.075, "perpendicular to c": 0.069}}}, "structure": {"cell": {"a": 5.141, "c": 13.855}, "sites": [["Ni", "3a", 0, 0, 0], ["Ni", "3a", 0, 0, 0.4914], ["Co", "3a", 0, 0, 0.2054], ["Te", "3a", 0, 0, 0.6925], ["O", "9b", 0.0029, 0.7087, 0.6014], ["O", "9b", 0.028, 0.3372, 0.7619]], "relaxed_in": "r²SCAN+U (U = 2.4 eV on Ni and 2.3 eV on Co)", "starting_structure": "a calculated one from the Alexandria database"}, "ground_state": {"method": "r²SCAN+U", "program": "dft", "energy_above_hull_meV_per_atom": 0, "magnetic_order": "antiferromagnetic"}, "notes_on_the_results": {"notes": ["The zone's boundary is listed only where a wave doubles the cell. The softest mode there has 45% of its kinetic energy on Te, 27% on Ni and 22% on O, and moves the atoms mostly perpendicular to c.", "The forces are those of its calculated antiferromagnetic order at 0 K."]}, "run_times": {"this_property": ["r²SCAN+U single point, 93 runs (spin-polarised): from 13 s (20 atoms, 108 k-points) to 74 s (40 atoms, 54 k-points) on 16 vCPUs (AMD EPYC), summing to 65 min.", "PBEsol+U single point, 4 runs (20 atoms, spin-polarised): from 8 s (32 k-points, light settings) to 15 s (49 k-points) on 4 vCPUs (AMD EPYC), summing to 47 s.", "PBEsol+U single point (20 atoms, 242 k-points, spin-polarised): 14 s on 16 vCPUs (AMD EPYC).", "PBEsol+U search for the lowest filling of the orbitals, 2 runs (20 atoms, 16 k-points, spin-polarised, light settings): 7 to 64 s each on 4 vCPUs (AMD EPYC).", "PBEsol+U relaxation (20 atoms, 49 k-points, spin-polarised, 6 steps): 14 s on 16 vCPUs (AMD EPYC).", "PBEsol+U single point with band energies, 2 runs (20 atoms, 242 k-points, spin-polarised): 15 s (bands at 11 k-points) and 26 s (bands at 47 k-points) on 16 vCPUs (AMD EPYC).", "PBEsol+U DFPT permittivity and Born charges with their ground state (20 atoms, 81 k-points, 200-point k-mesh for the field's response in a reduced basis, spin-polarised): 4.2 min on 16 vCPUs (AMD EPYC).", "phonopy, phonon spectrum and thermal properties from given force constants (10 atoms): 6 s on 4 vCPUs (AMD EPYC).", "phonopy, phonon density of states from given force constants (10 atoms): 3 s on 4 vCPUs (AMD EPYC).", "phonopy, phonon dispersion from given force constants (10 atoms): 1 s on 4 vCPUs (AMD EPYC).", "Together these used 19 vCPU-hours."]}}